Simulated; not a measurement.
{"formula": "Ba2MnZrS6", "space_group": "P2_1/c", "property": "magnetic ground state among collinear orders", "method": {"name": "r²SCAN", "program": "dft", "known_error": "On metals of V to Ni other than oxides and halides in our tests, it told rightly whether a magnet has a net moment or is an antiferromagnet in 82 of 96, made strong magnets' net moments 14% too large on average, and gave moments to 13 of 22 that have no magnetic order. Its competing phases and elements may have used any of our builds. Put on one zero, their energies agreed within 0.13 meV per atom in nine of ten, but about one magnetic run in fifty ended in another state."}, "notes": ["The moments are spins alone, and a site's is that within a sphere whose radius is about 0.4 of its atom's shortest bond.", "A label such as S1 counts that element's sites, in the structure's order.", "Plain r²SCAN's moments in the antiferromagnetic metals that we tested were about right where the measured ones are large, but 1 to 2 μB too high where those are about 2 μB or less. Plain r²SCAN also gives moments, small or large, to many metals that have no magnetic order."], "caution": "Some of these results are doubtful; see the notes after them.", "values": {"magnetic_order": "antiferromagnetic", "kind_of_order_is_decided_in_this_method": true, "net_moment_μB_per_formula_unit": 0.0, "site_moments_μB": {"Mn": [3.16, -3.16], "S1": [0.04, -0.04], "S2": [0.03, -0.03], "S3": [0.04, -0.04]}, "list_of_orders": [{"order": "the ground state's order (spins opposed in all of the Mn–Mn pairs at 6.85 Å, half at 6.88 Å and all at 6.93 Å)", "energy_meV_per_magnetic_atom": -6.2}, {"order": "spins opposed in none of the Mn–Mn pairs at 6.85 Å, all at 6.88 Å and none at 6.93 Å", "energy_meV_per_magnetic_atom": -5.7}, {"order": "spins opposed in none of the Mn–Mn pairs at 6.85 Å, half at 6.88 Å and none at 6.93 Å", "energy_meV_per_magnetic_atom": -0.3}, {"order": "parallel spins", "energy_meV_per_magnetic_atom": 0}]}, "structure": {"cell": {"a": 6.925, "b": 6.852, "c": 11.93, "beta": 125.35}, "sites": [["Ba", "4e", 0.2451, 0.0267, 0.7491], ["Mn", "2a", 0, 0, 0], ["Zr", "2d", 0.5, 0, 0.5], ["S", "4e", 0.1903, 0.2312, 0.4747], ["S", "4e", 0.2405, 0.7162, 0.4733], ["S", "4e", 0.2917, 0.5032, 0.7418]], "relaxed_in": "r²SCAN", "starting_structure": "a calculated one from the Alexandria database"}, "ground_state": {"method": "r²SCAN", "program": "dft", "energy_above_hull_meV_per_atom": 93}, "notes_on_the_results": {"notes": ["By their coarse meshes of k-points, the list's energies can be several meV off.", "Spins are opposed in all of the Mn–Mn pairs at 6.85 Å and in half at 6.88 Å. The spins form alternating (1 1 −1) layers, 4.9 Å apart. With its spins parallel, the net moment is 3.05 μB per formula unit, which counts the spin outside the spheres too.", "This is the lowest state found from eight collinear starts. The list's distances and energies, per Mn, are from rougher runs with fewer k-points, on the structure relaxed from parallel spins. With the full k-points, and relaxed only where that promised a gain, this state lies 5.4 meV per Mn below parallel spins. Relaxing this order promised next to no gain, so its structure is the one to which the parallel start relaxed. The list leaves out further states, from +1.9 up.", "The ground state's bands, in r²SCAN, touch or overlap only slightly, and that functional can close a real gap."]}}